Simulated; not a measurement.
{"formula": "NbS3", "space_group": "P-1", "property": "surface energy and band edges", "of": {"face": "(1 0 -2)", "termination": "S, with half a plane of S at 0.17 Å and S at 0.69 Å beneath it as cut"}, "method": {"name": "r²SCAN+rVV10 on a slab, with HSE06 for the band edges that are marked so", "program": "dft", "known_error": "In our tests on ten faces, ionisation energies were on average 0.4 eV off in HSE06 and 0.8 in r²SCAN, and up to 1.1 and 1.7 too low (MgO), and seven faces' affinities 0.3 and 0.4 eV off on average, and up to 0.9 and 1.2; the surface energy is untested."}, "notes": ["Layers, chains or molecules can stay where the learned potential left them, with forces under the limit, so the outer atoms' moves are unsure.", "The cut isn't flat, but goes round some atoms.", "The cut breaks 4.7 Nb–S (2.64 to 2.67 Å) bonds per nm², for the two new faces together.", "The slab is bare and stoichiometric. A learned potential (PET-OMat) chose its cut and starting positions, from which r²SCAN+rVV10 relaxed it, with its middle held. A reconstruction may have been missed."], "caution": "The crystal's structure or ground state is in some doubt; see the notes after the results.", "values": {"surface_energy_J_per_m2": 0.4, "ionisation_energy_eV": 4.97, "electron_affinity_eV": 4.5, "ionisation_energy_hse06_eV": 5.3, "electron_affinity_hse06_eV": 4.2, "gap_at_face_eV": 0.47, "tensile_surface_stress_averaged_over_directions_N_per_m": 0.5, "outer_atoms_move_out_from_slab_middle_A": {"S": 0.04}}, "structure": {"cell": {"a": 4.995, "b": 6.754, "c": 9.184, "alpha": 90.07, "beta": 97.19, "gamma": 90.02}, "sites": [["Nb", "2i", 0.2137, 0.0973, 0.3447], ["Nb", "2i", 0.2167, 0.6492, 0.3537], ["S", "2i", 0.0244, 0.6229, 0.8126], ["S", "2i", 0.0352, 0.133, 0.837], ["S", "2i", 0.26, 0.3661, 0.544], ["S", "2i", 0.2651, 0.8856, 0.5633], ["S", "2i", 0.3662, 0.8678, 0.1564], ["S", "2i", 0.3779, 0.3764, 0.1857]], "relaxed_in": "r²SCAN+rVV10", "starting_structure": "a calculated one from the Materials Project", "slab": {"atoms": 96, "thickness_A": 21.5, "surface_cell": {"a": 6.75, "b": 12.7, "gamma": 90.1}}}, "ground_state": {"method": "r²SCAN+rVV10", "program": "dft", "energy_above_hull_meV_per_atom": 21, "magnetic_order": "none"}, "notes_on_the_results": {"notes": ["Another cut of this face gives 0.44 J/m².", "The remaining notes are on the crystal's structure and ground state.", "The crystal lies 21 meV per atom above another structure of this formula, one from the Materials Project in space group P2_1/m.", "In r²SCAN+rVV10, a gap as narrow as this crystal's is often half the real one, or less."]}, "run_times": {"this_property": ["The learned potential PET-OMat, first guess at the structure, which DFT may not use (16 atoms): 11 s on 4 vCPUs (Intel Xeon).", "The learned potential PET-OMat, screening and relaxations of candidate slabs, 3 runs (at most 128 atoms): from 1.8 min (1 face) to 5.9 min (14 faces) on 16 vCPUs (AMD EPYC), summing to 10 min.", "r²SCAN+rVV10 relaxation in a fixed cell, 8 runs (cell with vacuum): from 74 s (48 atoms, 20 k-points, 2 steps) to 17 min (96 atoms, 8 k-points, 5 steps) on 16 vCPUs (AMD EPYC), summing to 72 min.", "r²SCAN+rVV10 single point, 15 runs: from 10 s (16 atoms, 150 k-points) to 5.5 min (96 atoms, 15 k-points, cell with vacuum) on 16 vCPUs (AMD EPYC), summing to 25 min.", "r²SCAN+rVV10 single point with band energies, 6 runs: from 11 s (16 atoms, 64 k-points, bands at 1 k-point) to 9.5 min (96 atoms, 15 k-points, bands at 17 k-points, cell with vacuum) on 16 vCPUs (AMD EPYC), summing to 26 min.", "HSE06 single point with band energies (16 atoms, 64 k-points, bands at 5 k-points): 2.8 min on 32 vCPUs (Intel Xeon).", "HSE06 single point, 2 runs (cell with vacuum): 11 min (32 atoms, 12 k-points) and 18 min (48 atoms, 6 k-points) on 16 vCPUs (AMD EPYC).", "HSE06 single point, 2 runs (64 atoms, 6 k-points, cell with vacuum): 32 to 39 min each on 32 vCPUs.", "Together these used 83 vCPU-hours.", "These runs were for 4 cuts of its faces together."]}}